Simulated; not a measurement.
{"formula": "Ba2In2Bi2Sb", "space_group": "C2/m", "property": "electric field gradients and quadrupole couplings", "method": {"name": "r²SCAN+rVV10", "program": "dft", "known_error": "In our tests on 74 crystals, 83 quadrupole couplings of various elements lay typically 10% from the measured ones, and within 25% four times in five, though small ones can be far off."}, "notes": ["The gradients are for atoms at rest. Vzz is the tensor's principal value of largest size. A coupling is the size of eQVzz/h, for the isotope's tabulated quadrupole moment Q (Stone, IAEA, INDC(NDS)-0833, 2021, and for Bi arXiv:2503.19488). The gradients are calculated with harder PAW data than usual, which can change the gradients at elements other than Bi by about a tenth.", "Spin–orbit coupling is left out, which can move the gradients at and beside In, Bi and Sb. In our tests it moved some heavy elements' by next to nothing, and Bi's in Bi₂Se₃ by over half."], "caution": "Some of these results are doubtful; see the notes after them.", "structure": {"cell": {"a": 13.439, "b": 4.407, "c": 8.847, "beta": 110.21}, "sites": [["Ba", "4i", 0.4907, 0, 0.7114], ["In", "4i", 0.2248, 0, 0.1083], ["Bi", "4i", 0.2106, 0, 0.6127], ["Sb", "2a", 0, 0, 0]], "relaxed_in": "r²SCAN+rVV10", "starting_structure": "a calculated one from the Alexandria database"}, "values": {"sites": {"Ba": {"Vzz_1e21_V_per_m2": 4.45, "asymmetry": 0.36, "isotope": "137Ba", "quadrupole_coupling_size_MHz": 25.4, "highest_NQR_line_MHz": 13.0}, "In": {"Vzz_1e21_V_per_m2": -3.58, "asymmetry": 0.14, "isotope": "115In", "quadrupole_coupling_size_MHz": 66.8, "highest_NQR_line_MHz": 11.1}, "Bi": {"Vzz_1e21_V_per_m2": -85.3, "asymmetry": 0.17, "Vzz_axis": "at 70° to its shortest bond (to In)", "isotope": "209Bi", "quadrupole_coupling_size_MHz": 870, "highest_NQR_line_MHz": 145}, "Sb": {"Vzz_1e21_V_per_m2": 28.4, "asymmetry": 0.03, "isotope": "121Sb", "quadrupole_coupling_size_MHz": 373, "highest_NQR_line_MHz": 112}}}, "ground_state": {"method": "r²SCAN+rVV10", "program": "dft", "energy_above_hull_meV_per_atom": 122, "magnetic_order": "none"}, "notes_on_the_results": {"notes": ["By Löwdin's projections, Bi's p orbital along the axis of Vzz holds 1.38 electrons, and the two across it 0.99 each on average. These counts move charge from anions to cations, so they compare only between sites with like neighbours, and to about 0.03 electron. In our tests such counts followed large changes of a gradient, but not always those of about 10%.", "At Ba, In and Sb, a coarser mesh of k-points may change the gradient by up to a quarter, or by 0.04 × 10²¹ V/m² where it is small."]}, "run_times": {"this_property": ["r²SCAN+rVV10 single point with electric field gradients, 2 runs (7 atoms, 800 eV cutoff): 63 s (1,760 k-points) and 78 s (800 k-points) on 16 vCPUs.", "r²SCAN+rVV10 single point (7 atoms, 432 k-points): 41 s on 16 vCPUs (Intel Xeon).", "Together these used 49 vCPU-minutes."]}}